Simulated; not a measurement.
{"formula": "AlAs", "space_group": "F-43m", "property": "point defect", "of": {"defect": "Be on Al's site"}, "method": {"name": "r²SCAN supercell at one k-point, searched from several starting structures in PBEsol, corrected for its size, and set against HSE06's band edges, with the energies of the states that are stable or nearly so from a larger supercell of 128 atoms", "program": "VASP 6.6.1, with our DFT code for the band edges and the permittivity, and pydefect 0.10.1 for the correction", "known_error": "Twenty-four acceptors' levels were 0.26 eV from measured ones on average, and mostly too deep; formation energies were 0.5 eV off for Schottky and Frenkel pairs, nearly all in halides, and a like calculation of neutral oxygen vacancies was 0.8 eV off; those tests had no larger supercell, with which 21 acceptors' error fell from 0.22 to 0.16 eV."}, "notes": ["Charges from +1 to −1 were calculated, in a supercell of 54 atoms whose images lie 12.0 Å apart. There, at one mean-value k-point, away from Γ, VASP relaxed six defect structures with PBEsol, and then, with r²SCAN, the best at each charge that the defect held. A relaxation stops, often at its first step in the second functional, once it is predicted to gain under 4 meV more in the first or 8 meV in the second, and that gain is counted. One that runs out of steps may have up to 50 meV left. The size correction (after Kumagai and Oba) uses a static permittivity of 10.2.", "Only the nearest neighbours are listed, so longer bonds may be left out.", "The remaining notes are on the crystal's structure and ground state.", "The gap in r²SCAN is typically 20 to 30% too narrow, by our tests."], "structure": {"cell": {"a": 5.678}, "sites": [["Al", "4a", 0, 0, 0], ["As", "4c", 0.25, 0.25, 0.25]], "relaxed_in": "r²SCAN", "starting_structure": "a measured one from the Crystallography Open Database"}, "values": {"host_band_gap_eV": 2.09, "stable_charges": [0, -1], "transition_levels": [{"charges": "0/-1", "above_valence_band_eV": 0.1, "below_conduction_band_eV": 2.0, "kind": "shallow acceptor"}], "formation_energy_with_fermi_level_at_valence_band_top_eV": {"0": 1.06, "-1": 1.16}, "formation_energy_with_fermi_level_in_mid_gap_eV": 0.11, "growth_for_these_energies": {"favours_the_defect": "most", "chemical_potentials_from_elements_at_0_K_eV": {"Be": -0.1, "Al": -0.94}, "in_equilibrium_with": ["solid Be₃As₂ from our own calculations", "solid BeAs₂ (structure by analogy)"]}}, "ground_state": {"method": "r²SCAN", "program": "our DFT code", "energy_above_hull_meV_per_atom": 0, "magnetic_order": "none"}, "notes_on_the_results": {"notes": ["Aligned by the mean electrostatic potential, HSE06's valence-band top lies 0.24 eV below r²SCAN's, and its conduction-band bottom 0.05 eV above r²SCAN's, whose gap is 1.81 eV with the supercell's settings. Unless it is said below, a deep level stays put while those edges move, so its depth changes by that edge's shift.", "With r²SCAN, VASP also relaxed the states that are stable or nearly so in a larger supercell, of 128 atoms whose images lie 16.1 Å apart, and corrected them likewise. That changed their energies by −0.01 eV at −1. The results include those changes, while the structures and any other state's energy are the first cell's. Counting from the valence-band top, the first cell alone gave (0/−1) shallow, about 0.096 eV from the valence-band top by a hydrogen-like model.", "The level (0/−1) is shallow: no deeper state of its hole was found by a search that began in PBEsol, and a hydrogen-like model with a calculated band mass of 0.74 free-electron masses binds it by roughly 0.096 eV.", "At a charge of −1, it has 4 As at 2.32 Å, where Al had 4 As at 2.46 Å.", "With the Fermi level less than 0.93 eV below the conduction-band bottom its energy is below zero, so it would form until it had pushed the Fermi level back."]}, "run_times": {"this_property": ["Our DFT code, r²SCAN single point (2 atoms, 6×6×6 k-mesh): 4 s on 4 vCPUs (AMD EPYC).", "Our DFT code, HSE06 single point with band energies (2 atoms, 6×6×6 k-mesh, bands at 1 k-point): 5 s on 16 vCPUs (AMD EPYC).", "Our DFT code, r²SCAN single point with band energies (2 atoms, 7×7×7 k-mesh, bands at 4 k-points): 5 s on 4 vCPUs (AMD EPYC).", "Our DFT code, r²SCAN DFPT Γ-point phonons, permittivity and Born charges with their ground state (2 atoms, 7×7×7 k-mesh, 7×7×7 k-mesh for the density and further k-points of its own for the field's response): 6 s on 4 vCPUs (AMD EPYC).", "pydefect, finite-size charge corrections, 6 runs: 2 to 3 s each on 4 vCPUs (Intel Xeon), summing to 13 s.", "Its runs, timed or not, include those on the perfect crystal, and any on an element, but not those behind its hull of competing phases."]}}